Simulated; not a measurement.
{"formula": "C15H18O4", "space_group": "P2_1", "property": "orbital make-up of the electronic states", "method": {"name": "r²SCAN+rVV10, with Löwdin's projections of the states", "program": "our DFT code", "known_error": "In our tests on 61 crystals, our DFT code and VASP agreed within 0.05 eV on a centre and 1 point on a share nine times in ten, but another choice of orbitals often changes a share by 10 to 60% of itself, and typically moves a centre by 0.1 eV, or by 0.3 for an early metal's d and 0.7 for a metal's p."}, "notes": ["Our DFT code projects the states on free atoms' orbitals, made orthogonal by Löwdin's method, and our own script averages over energy, so counts and shares are approximate.", "A shell's centre is the mean energy of the middle 80% of its filled states, over all its element's atoms, and its marks are the means around their 10% and 90% points. Its count includes its share of the bonds, so a formally empty shell has one too.", "What a shell has below the lowest energy that is counted, as in the 2s bands of N, O and F, is left out, so its count can be short.", "Energies are from the valence-band top, and states are counted down to −12 eV. A shell may have gaps between its marks, so its centre is a mean and needn't be a level. Weight in a distant band can pull a mark far out, and the centre too.", "The shares of the highest filled and the lowest empty state are means over any states that are degenerate with them. Those within 0.3 eV can differ, since a flatter band nearby can outweigh that state.", "The rest of the states lies in shells that aren't named, such as most elements' outer s, or in no orbital, as between the atoms.", "The remaining notes are on the crystal's structure and ground state.", "In a crystal of molecules, the gap in r²SCAN+rVV10 was typically 35 to 45% narrower than by G₀W₀ in our tests."], "values": {"filled_shells": {"C 2p": {"electrons_per_atom": 2.8, "centre_eV": -4.55, "lower_mark_eV": -8.6, "upper_mark_eV": -1.2}, "H 1s": {"electrons_per_atom": 0.7, "centre_eV": -4.97, "lower_mark_eV": -9.4, "upper_mark_eV": -2.4}, "O 2p": {"electrons_per_atom": 4.5, "centre_eV": -3.87, "lower_mark_eV": -7.8, "upper_mark_eV": -0.9}}, "shares_within_0.3_eV_of_the_valence_band_top_percent": {"C 2p": 51, "O 2p": 44, "H 1s": 2, "the rest": 3}, "shares_within_0.3_eV_of_the_conduction_band_bottom_percent": {"C 2p": 54, "O 2p": 31, "H 1s": 10, "the rest": 6}, "shares_of_the_highest_filled_state_percent": {"O 2p": 60, "C 2p": 35, "H 1s": 2, "the rest": 3}, "shares_of_the_lowest_empty_state_percent": {"C 2p": 53, "O 2p": 31, "H 1s": 10, "the rest": 7}}, "structure": {"cell": {"a": 11.694, "b": 4.821, "c": 12.126, "beta": 106.83}, "sites": [["C", "2a", 0.0053, 0, 0.1432], ["C", "2a", 0.1181, 0.3692, 0.8878], ["C", "2a", 0.1362, 0.2249, 0.691], ["C", "2a", 0.1455, 0.137, 0.5005], ["C", "2a", 0.1825, 0.4069, 0.7949], ["C", "2a", 0.206, 0.4952, 0.995], ["C", "2a", 0.2107, 0.4271, 0.3578], ["C", "2a", 0.2328, 0.2078, 0.4361], ["C", "2a", 0.2939, 0.496, 0.3006], ["C", "2a", 0.3152, 0.352, 0.8567], ["C", "2a", 0.328, 0.4681, 0.978], ["C", "2a", 0.3393, 0.0598, 0.4566], ["C", "2a", 0.3991, 0.3446, 0.32], ["C", "2a", 0.4034, 0.4609, 0.798], ["C", "2a", 0.4219, 0.1263, 0.3984], ["H", "2a", 0.0004, 0.2212, 0.1612], ["H", "2a", 0.0453, 0.9764, 0.0726], ["H", "2a", 0.0655, 0.9044, 0.2199], ["H", "2a", 0.0537, 0.1844, 0.451], ["H", "2a", 0.1107, 0.1462, 0.9011], ["H", "2a", 0.1276, 0.5409, 0.342], ["H", "2a", 0.1524, 0.9203, 0.5278], ["H", "2a", 0.1755, 0.6235, 0.7666], ["H", "2a", 0.1905, 0.7192, 0.9995], ["H", "2a", 0.2031, 0.4057, 0.0768], ["H", "2a", 0.2776, 0.6704, 0.2417], ["H", "2a", 0.3565, 0.8882, 0.5171], ["H", "2a", 0.3809, 0.6734, 0.7692], ["H", "2a", 0.4006, 0.332, 0.7233], ["H", "2a", 0.4139, 0.0263, 0.9154], ["H", "2a", 0.4624, 0.3982, 0.2735], ["H", "2a", 0.4939, 0.4566, 0.8566], ["H", "2a", 0.5035, 0.0064, 0.4145], ["O", "2a", 0.0736, 0.0218, 0.6863], ["O", "2a", 0.1752, 0.3116, 0.6036], ["O", "2a", 0.3287, 0.0589, 0.8791], ["O", "2a", 0.4226, 0.5137, 0.0499]], "relaxed_in": "r²SCAN+rVV10", "starting_structure": "a measured one from the Crystallography Open Database"}, "ground_state": {"method": "r²SCAN+rVV10", "program": "our DFT code", "energy_above_hull_meV_per_atom": 163, "magnetic_order": "none"}, "notes_on_the_results": {"notes": ["The remaining notes are on the crystal's structure and ground state.", "Its volume ends 6% smaller than in the measured structure from which it began. The calculation leaves out thermal and zero-point expansion."]}, "run_times": {"this_property": ["Our DFT code, r²SCAN+rVV10 single point with density of states (74 atoms, 45 k-points, 300-point k-mesh for the density of states): 4.9 min on 16 vCPUs (Intel Xeon)."]}}